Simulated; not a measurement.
{"film": "amorphous Ga–Zn oxide (Ga:Zn = 1:5)", "defect": "one added H", "method": "Plane-wave PAW DFT in VASP 6.6.1, with the potentials In_d, Ga_d_GW, Zn, O and H, at 450 eV, in a periodic amorphous cell of about 72 metal atoms, made self-consistent at the one k-point (¼, ¼, ¼). Each run begins with a rough one in PBEsol, which in a charged cell gives a BRMIX warning, as it starts from neutral atoms. Every run is a single point at a structure that r²SCAN relaxed in our DFT code, in a cell that a learned potential had quenched. A defect's structure is a minimum from a search about one site. It needn't be the lowest there, nor its charge the stable one. The cell has one defect for about 100 O, and a uniform background cancels any charge. Its O are matched to the perfect film's by the least movement, which also names any vacant site, and a distance from the defect is from the nearest of that site and its H. r²SCAN and LAK are meta-GGAs, and HSE06 is a screened hybrid. A quadrupole coupling, as NMR sees it, is C_Q = eQV_zz/h, where V_zz is the largest principal value in size of the electric field gradient at the nucleus, with the atoms at rest and no spin. η is that tensor's asymmetry, from 0 to 1, and near 1 the sign of C_Q means little. Q is 2.85783 for ²H, −25.58 for ¹⁷O, 772 for ¹¹⁵In, 107 for ⁷¹Ga and 122 for ⁶⁷Zn, in mb (Pyykkö, Mol. Phys. 116, 1328, 2018), the last good to 8%. The cores are frozen, so their polarisation is left out. The atoms described are any H, any hydroxyl's O, the nearest metal to any H on metal and, where electrons are trapped, the nearby metal or pair of metals whose spheres gain most s electrons in r²SCAN. Beside an H, those must also match the metals that hold the electrons in our DFT code. If that leaves no O or no metal, the most changed one is added, which is that within 4 Å whose 1s level the defect moves most, up or down. In, Ga and Zn count as bonded to O within 2.65, 2.35 and 2.5 Å, and to H within 2.45, 2.2 and 2.25, and H to O within 1.3.", "film's_making": "The film is modelled by 7 cubic, periodic and stoichiometric cells of 150 atoms, with no surface and no hydrogen of their own. A learned potential cooled each from a melt, at 30 K/ps from 1,900 to 700 K, at no pressure. Most compositions were cooled more slowly, but those like this one then tend to crystallise. 1 more of this film's cells was dropped for beginning to crystallise. r²SCAN relaxed the cells to zero pressure, though a cube keeps a shear stress of about 1 GPa, and aged them: it put a vacancy (neutral, and +2) or a proton at each O, or a hydride beside each metal atom, relaxed, undid that and relaxed again, and kept any form that was over 0.04 eV lower with no O–O or metal–metal bond. A wider search can still find lower ones. A sputtered or ALD film isn't made so, and its structure may differ.", "known_errors": "Against PySCF's r²SCAN with all electrons in 11 small molecules, the gradients at In, Ga and Zn were on average 10 to 12% too small with the usual potentials, and 2 to 4% with semicore ones, which free the next s and p shells. With either they were about 4% too small at O, and 3% too large at H. In four cells of amorphous InGaZnO₄, semicore potentials raised In's by 10%, Ga's by 9% and Zn's by 4%. No value here is corrected for that. In five defects' cells with the usual potentials, a cutoff of 600 eV or four k-points moved an element's in r²SCAN by under 1% on average. No larger cell was tried, and no second code has repeated a film.", "lab_check": "Against seven measured couplings of Zn, Ga and O in crystalline oxides and hydroxides, r²SCAN's median miss was 20%, which misses our bar of 15%, LAK's 20% and HSE06's 18%. r²SCAN's were 20 to 26% too small at three Ga, 43% at the one Zn, and up to 17% too large at three O. With semicore potentials, which we tried afterwards, its median miss was 18%. We found none at In or H, or in a film.", "series": "Quadrupole couplings: added H atoms in amorphous Ga–Zn oxide (Ga:Zn = 1:5)", "cell": {"name": "cell 4, site 130", "atoms_with_no_defect": "Ga12 Zn60 O78", "side_Å": 12.46, "film's_density_g/cm³": 5.27}, "charge": "−1", "hydrogen_is": "H on metal", "atoms_within_4_Å_of_the_defect_or_described_below,_by_their_numbers_in_this_cell,_xyz_in_Å": "H 150: 0.00 0.00 0.00; Zn 18: 1.40 -0.51 0.76; Zn 59: -0.33 1.39 -1.09; O 113: -2.14 1.58 0.48; O 100: 2.79 0.60 -0.07; O 132: 1.51 -2.45 0.39; Zn 12: 0.88 -2.41 -1.45; Zn 21: -2.78 -0.21 0.97; O 115: 0.24 2.97 -0.20; O 104: 1.22 1.40 -2.43; Ga 0: -0.82 2.69 1.23; O 84: -0.64 -1.74 -2.46; O 99: -1.49 0.96 -2.62; Zn 34: -2.36 -0.60 -2.07; Zn 32: 0.20 -0.15 -3.24; O 130: 2.01 -0.35 2.65; O 135: -0.13 1.93 2.75; Ga 7: 2.78 0.58 -1.90; O 103: -3.11 -1.39 -0.50; O 122: 2.15 -1.12 -2.46; O 92: -0.78 -3.89 -0.21", "about_this_form": ["This form came from a search for H on metal, which usually isn't the lowest at this charge: in r²SCAN a hydroxyl beside a metal–metal bond is often lower."], "nuclei": [{"nucleus": "²H of atom 150", "is": "an H on metal", "neighbours_(and_how_many_O_each_metal_has)": "Zn at 1.67 Å (3 O), Zn at 1.80 Å (4 O); nearest O at 2.71 and 2.86 Å", "C_Q_MHz": {"r²SCAN": 0.057, "LAK": 0.058, "HSE06": 0.059}, "η": {"r²SCAN": 0.27, "LAK": 0.26, "HSE06": 0.28}}, {"nucleus": "¹⁷O of atom 104", "is": "the most changed O within 4 Å", "neighbours_(and_how_many_O_each_metal_has)": "Ga at 1.84 Å (4 O), Zn at 1.93 Å (4 O), Zn at 2.03 Å (5 O), Zn at 2.04 Å (4 O)", "from_the_defect_Å": 3.05, "in_the_perfect_film": "Ga at 1.83 Å (4 O), Zn at 1.92 Å (4 O), Zn at 1.97 Å (5 O), Zn at 2.34 Å (5 O)", "moved_from_there_Å": 0.28, "in_the_perfect_film_in_r²SCAN": {"C_Q_MHz": 3.43, "η": 0.84}, "C_Q_MHz": {"r²SCAN": 2.83, "LAK": 2.69, "HSE06": 2.89}, "η": {"r²SCAN": 0.72, "LAK": 0.73, "HSE06": 0.75}}, {"nucleus": "⁶⁷Zn of atom 18", "is": "the nearest metal to an H on metal", "neighbours": "O at 1.96, 1.98 and 1.99 Å; H at 1.67 Å; nearest metal Zn at 2.96 Å", "from_the_defect_Å": 1.67, "in_the_perfect_film": "O at 1.84, 1.88, 1.96 and 2.46 Å; nearest metal Ga at 2.85 Å", "moved_from_there_Å": 0.88, "in_the_perfect_film_in_r²SCAN": {"C_Q_MHz": 47.1, "η": 0.47}, "C_Q_MHz": {"r²SCAN": 14.6, "LAK": 14.9, "HSE06": 15.0}, "η": {"r²SCAN": 0.13, "LAK": 0.15, "HSE06": 0.16}}], "other_atoms_within_4_Å": {"columns": "the atom (and its neighbours), its distance from the defect in Å, C_Q in MHz in the perfect film in r²SCAN, the same here in r²SCAN, LAK and HSE06, and η here in r²SCAN", "rows": ["Zn 59 (4 O and 1 H, was 5 O) 1.80 -39.0 -22.4 -22.4 -23.1 0.33", "O 113 (GaZn3) 2.71 -2.73 3.26 3.03 3.43 0.87", "O 100 (Ga2Zn) 2.86 4.83 5.47 5.02 5.69 0.48", "O 132 (GaZn3, was Zn3) 2.90 3.21 -1.69 -1.56 -1.77 0.57", "Zn 12 (4 O) 2.95 -22.2 -21.4 -21.7 -22.1 0.62", "Zn 21 (4 O) 2.96 23.7 20.5 21.1 20.9 0.33", "O 115 (GaZn2) 2.99 5.15 4.57 4.18 4.80 0.76", "Ga 0 (4 O) 3.07 -19.6 -12.5 -12.4 -13.1 0.43", "O 84 (Zn4) 3.08 2.22 2.54 2.37 2.64 0.70", "O 99 (Zn4) 3.17 -2.28 2.56 2.37 2.62 0.81", "Zn 34 (4 O) 3.20 -27.6 -27.2 -27.4 -28.7 0.72", "Zn 32 (5 O) 3.25 18.1 20.2 20.7 20.8 0.62", "O 130 (GaZn3) 3.34 -2.71 -2.41 -2.29 -2.52 0.59", "O 135 (GaZn2) 3.36 4.09 4.16 3.82 4.35 0.55", "Ga 7 (4 O) 3.41 15.1 16.4 16.3 17.1 0.36", "O 103 (Zn4) 3.44 2.63 2.58 2.45 2.64 0.27", "O 122 (Ga2Zn2) 3.45 -4.05 4.03 3.80 4.16 0.68", "O 92 (Ga2Zn) 3.98 4.74 5.08 4.92 5.20 0.62"]}, "run_times": ["r²SCAN ground state, with core levels and field gradients, in VASP, 2 runs (150 to 151 atoms): 371 to 489 s each on 16 vCPUs (AMD EPYC).", "LAK ground state, with core levels and field gradients, in VASP (151 atoms): 620 s on 16 vCPUs (AMD EPYC).", "HSE06 ground state, with core levels and field gradients, in VASP (151 atoms): 2,278 s on 16 vCPUs (AMD EPYC)."]}